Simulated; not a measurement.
{"formula": "CrMoSiO6", "space_group": "P4_2nm", "property": "relaxed structure and formation energy", "method": {"name": "r²SCAN+U (U = 1 eV on Cr and 2.7 eV on Mo)", "program": "dft", "known_error": "On oxides and halides with a U in our tests, it missed measured formation enthalpies by 0.03 eV per atom and volumes by 1% on average. Its competing phases and elements may have used any of our builds. Put on one zero, their energies agreed within 0.13 meV per atom in nine of ten, but about one magnetic run in fifty ended in another state."}, "notes": ["A learned potential took the relaxation's first steps, and DFT finished it. No distortion of lower symmetry was looked for, except any that an order of spins or orbitals brings, so the crystal may be unstable against one.", "The hull is built from a list of measured and predicted phases of these elements, in the same method. Most of those were relaxed by a learned potential and then loosely by DFT, which in a few left the potential's cell as it was.", "The energies of the metals with a U, and of O₂, F₂ and Cl₂, each have a shift that is fitted to measured formation enthalpies.", "A label such as O1 counts that element's sites, in the structure's order.", "The formation energy is relative to Cr's fitted energy, Mo's fitted energy, diamond Si and O₂'s fitted energy.", "Our list of phases has no other structure of this formula, so none was compared.", "The gap in r²SCAN+U may be too narrow, but a U on Mo or W can also open a gap in a crystal that is really a metal.", "r²SCAN+U can choose the wrong magnetic order, or give one to a crystal that really has none."], "caution": "Some of these results are doubtful; see the notes after them.", "structure": {"cell": {"a": 4.44, "c": 8.721}, "sites": [["Cr", "2a", 0, 0, 0], ["Mo", "2a", 0, 0, 0.3297], ["Si", "2a", 0, 0, 0.6632], ["O", "4c", 0.1881, 0.1881, 0.5087], ["O", "4c", 0.1908, 0.1908, 0.816], ["O", "4c", 0.2159, 0.2159, 0.1623]], "relaxed_in": "r²SCAN+U (U = 1 eV on Cr and 2.7 eV on Mo)", "before_relaxation": {"source": "a calculated one from the Alexandria database", "space_group": "P4_2nm", "cell": {"a": 4.491, "c": 8.937}, "sites": [["Cr", "2a", 0, 0, 0], ["Mo", "2a", 0, 0, 0.334], ["Si", "2a", 0, 0, 0.6658], ["O", "4c", 0.1869, 0.1869, 0.5126], ["O", "4c", 0.1894, 0.1894, 0.8176], ["O", "4c", 0.213, 0.213, 0.1659]]}}, "values": {"formation_energy_eV_per_atom": -2.409, "energy_above_hull_meV_per_atom": 70, "band_gap_eV": 1.41, "gap_is_direct": true, "least_direct_gap_eV": 1.41, "density_g_per_cm3": 5.26, "volume_Å3_per_atom": 9.55, "magnetic_order": "antiferromagnetic", "kind_of_order_is_decided_in_this_method": true, "net_moment_μB_per_formula_unit": 0.0, "dimensions_of_bonding": 3, "is_polar": true, "nearest_neighbours_Å": {"Si–O": 1.78, "Mo–O": 1.94, "Cr–O": 1.96}, "neighbours": {"Cr": "6 O (4 at 1.96 and 2 at 2.00 Å) [CrO₆ octahedron, angles 74 to 99°]", "Mo": "6 O (2 at 1.94, 2 at 1.96 and 2 at 1.99 Å) [MoO₆ octahedron, angles 74 to 100°]", "Si": "6 O (2 at 1.78 and 4 at 1.79 Å) [SiO₆ octahedron, angles 82 to 97°]", "O1": "1 Si at 1.79 Å, 1 Mo at 1.96 Å and 1 Cr at 1.96 Å", "O2": "1 Si at 1.79 Å, 1 Mo at 1.94 Å and 1 Cr at 2.00 Å", "O3": "1 Si at 1.78 Å, 1 Cr at 1.96 Å and 1 Mo at 1.99 Å"}, "shortest_distances_of_other_pairs_Å": {"Cr–Mo": 2.88, "Mo–Si": 2.91, "Cr–Si": 2.94}, "lowest_mixture_of_other_formulas": [{"formula": "CrMoO4", "space_group": "Cmmm", "share_of_atoms": 0.667, "formation_energy_eV_per_atom": -2.16, "structure_is_from": "the Materials Project"}, {"formula": "SiO2", "space_group": "P3_221", "share_of_atoms": 0.333, "formation_energy_eV_per_atom": -3.12, "structure_is_from": "the Materials Project"}], "energy_above_that_mixture_meV_per_atom": 70}, "notes_on_the_results": {"notes": ["Through its 6 O, Cr shares edges with 1 Mo and 1 Si, and corners with 4 Mo and 4 Si. Through its 6 O, Mo shares edges with 1 Cr and 1 Si, and corners with 4 Cr and 4 Si. Through its 6 O, Si shares edges with 1 Cr and 1 Mo, and corners with 4 Cr and 4 Mo.", "Occupations of the d shells' natural orbitals, out of 1 for each spin, with U = 1 eV on Cr and 2.7 eV on Mo: Cr, majority 0.97 × 2, 0.96, 0.31, 0.30 and minority 0.24 × 2, 0.09 × 2, 0.08; Mo, majority 0.97, 0.40, 0.38 × 2, 0.37 and minority 0.37 × 2, 0.28, 0.27, 0.16.", "The electrons with a U may settle in several states, and this is the lowest that a search found in this cell.", "The band gap is direct, at M."]}, "run_times": {"relaxation_and_ground_state": ["The learned potential PET-OMat, first guess at the structure, which DFT may not use (18 atoms): 10 s on 4 vCPUs (Intel Xeon).", "r²SCAN+U single point, 19 runs: from 10 s (18 atoms, 75 k-points, light settings) to 40 s (18 atoms, 216 k-points, spin-polarised) on 4 vCPUs (AMD EPYC), summing to 7.0 min.", "r²SCAN+U single point, 3 runs (spin-polarised): from 10 s (18 atoms, 216 k-points) to 15 s (36 atoms, 32 k-points, light settings) on 16 vCPUs (AMD EPYC), summing to 38 s.", "r²SCAN+U search for the lowest filling of the orbitals, 2 runs (18 atoms, 18 k-points, spin-polarised, light settings): 17 to 67 s each on 4 vCPUs (AMD EPYC).", "r²SCAN+U relaxation, 4 runs (spin-polarised): from 15 s (18 atoms, 75 k-points, 6 steps) to 28 s (36 atoms, 32 k-points, 6 steps) on 16 vCPUs (AMD EPYC), summing to 84 s.", "r²SCAN+U single point with band energies, 2 runs (18 atoms, 216 k-points, spin-polarised): 20 s (bands at 12 k-points) and 29 s (bands at 86 k-points) on 16 vCPUs (AMD EPYC).", "Together these used 80 vCPU-minutes."]}}